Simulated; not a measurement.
{"formula": "LaCuO3", "space_group": "R-3c", "property": "pair of antisites", "of": {"defect": "Cu and La on each other's sites", "charge": 0}, "method": {"name": "r²SCAN supercell, relaxed in a fixed cell", "program": "dft", "known_error": "It wasn't checked against measurement; in seven tests a larger cell changed it by up to 0.34 eV, and may change it by more where the two atoms aren't neighbours or leave their sites."}, "notes": ["Two nearby atoms of unlike elements, from among Cu and La, were exchanged in an antiferromagnetic supercell of 80 atoms that repeats every 10.8 Å, and all atoms were relaxed in the fixed cell.", "Only the neutral defect was calculated, though in a crystal with a gap a charged one may cost less.", "The remaining notes are on the crystal's structure and ground state.", "The measured crystal that matches it was made under high pressure, and may be only metastable at normal pressure.", "r²SCAN can choose the wrong magnetic order, or give one to a crystal that really has none."], "caution": "The crystal's structure or ground state is in some doubt; see the notes after the results.", "values": {"energy_to_exchange_two_nearby_atoms_eV": 5.93}, "structure": {"cell": {"a": 5.495, "c": 13.176}, "sites": [["La", "6a", 0, 0, 0.25], ["Cu", "6b", 0, 0, 0], ["O", "18e", 0.4471, 0, 0.25]], "relaxed_in": "r²SCAN", "starting_structure": "a measured one from the Crystallography Open Database"}, "ground_state": {"method": "r²SCAN", "program": "dft", "energy_above_hull_meV_per_atom": 0, "magnetic_order": "antiferromagnetic"}, "notes_on_the_results": {"notes": ["The cheapest pair is Cu–La (3.29 Å), whose exchange takes 5.93 eV.", "The mean distance to the atoms that were nearest to each site goes from 1.95 to 2.36 Å with La on Cu's site (6 O, which end at 2.20 to 2.53 Å) and from 2.64 to 2.69 Å with Cu on La's site (9 O, which end at 2.06 to 3.87 Å). The distances that shorten by 0.4 Å or more, to under 3.6 Å, are 1 Cu–Cu from 3.29 to 2.61 Å, 3 Cu–O from 2.72 to 2.06 Å, 3 La–O from 4.11 to 3.04 Å, 3 Cu–O from 4.16 to 3.53 Å, 3 O–O from 3.47 to 2.89 Å and 3 O–O from 4.25 to 3.34 Å. Besides, 1 Cu, 1 La and 3 O move by 0.7 to 0.8 Å.", "The exchanged atoms' moments: Cu +0.8 μB, against +0.7 on its own site. Each is counted in a sphere whose size follows the atom's shortest bond, so part of a change can come from that. The crystal's gap in r²SCAN is 0.45 eV, and the swap leaves 2.0 empty states in it, about 0.3 eV above the valence band.", "A learned potential (PET-OMat) gave DFT its first guesses. It also pushed the atoms around this pair to look for other minima, and the lowest that it reached in that way led DFT to a higher form. Also relaxed: Cu–La (3.29 Å) from a pushed guess, 0.03 eV higher; Cu–La (3.36 Å) from its first guess, 0.56 eV higher; Cu–La (3.36 Å) from a pushed guess, 0.74 eV higher.", "The remaining notes are on the crystal's structure and ground state.", "Without a U, the gap in r²SCAN of a compound with moments on an open d shell can be several times too narrow."]}, "run_times": {"this_property": ["The learned potential PET-OMat, relaxations of a supercell with an antisite pair (80 atoms, 2 defect positions): 73 s on 16 vCPUs (AMD EPYC).", "r²SCAN relaxation in a fixed cell, 5 runs (80 atoms, 16 k-points, spin-polarised): from 59 s (5 steps) to 3.6 min (7 steps) on 16 vCPUs (AMD EPYC), summing to 13 min.", "r²SCAN single point, 11 runs (spin-polarised): from 10 s (10 atoms, 400 k-points) to 4.5 min (80 atoms, 50 k-points) on 16 vCPUs (AMD EPYC), summing to 20 min.", "r²SCAN single point (10 atoms, 128 k-points, spin-polarised): 8 s on 4 vCPUs (AMD EPYC).", "Together these used 9.1 vCPU-hours.", "Its runs, timed or not, include those on the perfect crystal."]}}